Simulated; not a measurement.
{"formula": "Li2MnBr4", "space_group": "Cmmm", "property": "phonon spectrum", "method": {"name": "harmonic phonons by finite displacements in r²SCAN+U", "program": "The DFT code for the forces and phonopy 4.13 for the interpolation, with our own scripts for the force constants and sums", "known_error": "In our tests of r²SCAN on magnetic insulators, mostly with a U, the highest optical frequency at Γ, without any longitudinal shift, was typically 1% from the measured one and at worst 35% (17 crystals), and the entropy, which lacks the spins' part, up to 22% too low (4)."}, "notes": ["The force constants are from frozen waves at 8 distinct wavevectors, on a superlattice that is at least 15 Å across.", "The LO–TO splitting is from Born charges and ε∞ found by perturbation theory with PBEsol+U, on the crystal as relaxed in PBEsol+U, with a U of 3.9 eV on Mn, so the longitudinal modes and the highest frequency are less sure than the rest.", "The optical frequencies at Γ are without the shift of the longitudinal modes.", "The sums over the modes are given whether or not the crystal survives to each temperature, and leave out anharmonicity, thermal expansion and the spins' part.", "An instability between the calculated wavevectors could be missed, as could a weak one to a uniform strain.", "The Debye temperature is that of a Debye spectrum with the same mean frequency, and can lie far from the usual one, which rests on the sound waves.", "The dispersion's lines are in the reciprocal axes of the conventional cell, and run from Γ up to the wave that doubles the primitive cell. A point with * is interpolated, which is least sure for the lowest branches, and can make a real mode imaginary. At ζ = 0 the longitudinal modes have their shift for that direction.", "Wavevectors q are in the reciprocal axes of the conventional cell. After ≡ comes the shortest equivalent one.", "The remaining notes are on the crystal's structure and ground state.", "In our tests on five chlorides and bromides, the gap in r²SCAN with a U was up to 1.5 eV too narrow.", "r²SCAN+U can choose the wrong magnetic order, or give one to a crystal that really has none."], "values": {"has_imaginary_modes": false, "highest_frequency_cm-1": 314, "optical_frequencies_at_gamma_cm-1": [65, 69, 71, 76, 84, 99, 107, 126, 142, 144, 147, 154, 156, 157, 161, 175, 264, 312], "highest_longitudinal_frequency_at_gamma_cm-1": 314, "frequencies_at_zone_boundary_cm-1": {"q = (1/2, 1/2, 0)": [30, 32, 57, 59, 64, 76, 86, 93, 101, 107, 111, 141, 142, 152, 154, 165, 165, 189, 236, 281, 293], "q = (1, 0, 0) ≡ (0, 1, 0)": [43, 45, 50, 61, 62, 75, 84, 96, 104, 113, 115, 139, 140, 141, 158, 172, 173, 187, 193, 246, 307], "q = (0, 0, 1/2)": [59, 78, 78, 86, 92, 94, 97, 101, 103, 112, 122, 138, 148, 148, 161, 167, 176, 182, 197, 215, 294], "q = (1/2, 1/2, 1/2)": [63, 72, 77, 81, 87, 94, 97, 99, 102, 113, 120, 142, 147, 153, 156, 161, 176, 200, 224, 233, 245], "q = (1, 0, 1/2)": [66, 67, 68, 71, 77, 84, 90, 101, 106, 112, 127, 139, 145, 148, 152, 158, 173, 174, 183, 264, 313]}, "dispersion_cm-1": {"(ζ, 0, 0)": {"ζ = 0": [0, 0, 0, 65, 69, 71, 76, 84, 99, 107, 126, 142, 145, 147, 154, 156, 157, 175, 263, 270, 312], "ζ = 1/4*": [19, 22, 31, 65, 68, 75, 76, 85, 101, 107, 122, 142, 145, 152, 155, 158, 159, 173, 262, 277, 302], "ζ = 1/2*": [33, 41, 47, 62, 65, 73, 87, 90, 106, 106, 112, 141, 142, 151, 163, 165, 166, 167, 260, 270, 291], "ζ = 3/4*": [41, 51, 53, 56, 63, 74, 86, 101, 101, 109, 111, 140, 141, 146, 161, 169, 169, 182, 220, 252, 303], "ζ = 1": [43, 45, 50, 61, 62, 75, 84, 96, 104, 113, 115, 139, 140, 141, 158, 172, 173, 187, 193, 246, 307]}, "(0, ζ, 0)": {"ζ = 0": [0, 0, 0, 65, 69, 71, 76, 84, 99, 108, 126, 142, 144, 147, 156, 157, 161, 175, 264, 266, 314], "ζ = 1/4*": [13, 14, 22, 62, 68, 76, 76, 84, 95, 115, 124, 142, 143, 146, 157, 158, 161, 175, 256, 264, 313], "ζ = 1/2*": [27, 27, 41, 57, 67, 75, 84, 85, 95, 120, 121, 142, 142, 144, 158, 163, 166, 174, 235, 259, 310], "ζ = 3/4*": [38, 39, 53, 55, 64, 75, 84, 93, 100, 115, 119, 140, 141, 142, 158, 168, 172, 180, 208, 251, 308], "ζ = 1": [43, 45, 50, 61, 62, 75, 84, 96, 104, 113, 115, 139, 140, 141, 158, 172, 173, 187, 193, 246, 307]}, "(0, 0, ζ)": {"ζ = 0": [0, 0, 0, 65, 69, 71, 76, 84, 99, 107, 126, 144, 147, 148, 154, 156, 161, 175, 264, 267, 312], "ζ = 1/8*": [18, 22, 39, 68, 73, 76, 86, 91, 97, 107, 124, 144, 144, 155, 159, 159, 160, 176, 256, 273, 293], "ζ = 1/4*": [37, 43, 70, 75, 77, 88, 95, 102, 106, 108, 118, 140, 143, 151, 160, 167, 177, 178, 236, 248, 284], "ζ = 3/8*": [52, 63, 81, 85, 87, 91, 98, 102, 109, 112, 118, 138, 145, 148, 161, 168, 176, 192, 201, 220, 292], "ζ = 1/2": [59, 78, 78, 86, 92, 94, 97, 101, 103, 112, 122, 138, 148, 148, 161, 167, 176, 182, 197, 215, 294]}}, "density_of_states": {"bin_width_cm-1": 20, "percent_of_modes": [0, 2, 7, 11, 17, 14, 4, 16, 11, 4, 2, 3, 3, 3, 2, 1]}, "mean_frequency_cm-1": 133, "mean_frequency_by_element_cm-1": {"Li": 198, "Mn": 141, "Br": 98}, "debye_temperature_of_the_mean_frequency_K": 254, "widest_gap_cm-1": 10, "branch_groups": [{"branches": 11, "range_cm-1": [0, 127], "kinetic_energy_percent": {"Br": 88}}, {"branches": 10, "range_cm-1": [137, 314], "kinetic_energy_percent": {"Li": 57, "Br": 23, "Mn": 19}}], "zero_point_energy_meV_per_atom": 24.6, "vibrational_free_energy_meV_per_atom": {"50 K": 24, "100 K": 18, "200 K": -6, "298 K": -42, "600 K": -196, "1000 K": -459}, "vibrational_entropy_J_per_K_mol_atoms": {"50 K": 5.7, "100 K": 15.8, "200 K": 30.3, "298 K": 39.6, "600 K": 56.7, "1000 K": 69.4}, "isochoric_heat_capacity_J_per_K_mol_atoms": {"50 K": 10.3, "100 K": 18.3, "200 K": 22.8, "298 K": 23.9, "600 K": 24.7, "1000 K": 24.9}, "isochoric_specific_heat_at_298_K_J_per_g_K": 0.432, "mean_on_site_force_constant_N_per_m": {"Li": 17, "Mn": 76, "Br": 52}, "rms_displacement_along_one_axis_at_298_K_Å": {"Li": 0.198, "Mn": 0.133, "Br": 0.131}, "rms_displacement_along_one_axis_at_0_K_Å": {"Li": 0.116, "Mn": 0.054, "Br": 0.051}, "rms_displacement_by_axis_at_298_K_Å": {"Li": {"a": 0.198, "b": 0.206, "c": 0.19}, "Mn": {"a": 0.145, "b": 0.131, "c": 0.121}, "Br": {"a": 0.132, "b": 0.131, "c": 0.129}}}, "structure": {"cell": {"a": 7.798, "b": 11.061, "c": 3.885}, "sites": [["Li", "4e", 0.25, 0.25, 0], ["Mn", "2c", 0.5, 0, 0.5], ["Br", "4g", 0.259, 0, 0], ["Br", "4j", 0, 0.2563, 0.5]], "relaxed_in": "r²SCAN+U (U = 1.7 eV on Mn)", "starting_structure": "a calculated one from the Materials Project"}, "ground_state": {"method": "r²SCAN+U", "program": "dft", "energy_above_hull_meV_per_atom": 3, "magnetic_order": "antiferromagnetic"}, "notes_on_the_results": {"notes": ["The zone's boundary is listed only where a wave doubles the cell. The softest mode there has 78% of its kinetic energy on Br and 21% on Mn. Mn moves furthest.", "The forces are those of its calculated antiferromagnetic order at 0 K."]}, "run_times": {"this_property": ["r²SCAN+U single point (14 atoms, 32 k-points, spin-polarised): 21 s on 4 vCPUs (AMD EPYC).", "r²SCAN+U single point, 49 runs (spin-polarised): from 6 s (14 atoms, 32 k-points) to 30 s (56 atoms, 2×2×2 k-mesh) on 16 vCPUs (AMD EPYC), summing to 12 min.", "PBEsol+U single point, 2 runs (14 atoms, spin-polarised): 10 s (24 k-points) and 15 s (120 k-points) on 4 vCPUs (AMD EPYC).", "PBEsol+U relaxation (14 atoms, 24 k-points, spin-polarised, 5 steps): 14 s on 4 vCPUs (AMD EPYC).", "PBEsol+U single point with band energies, 2 runs (14 atoms, 120 k-points, spin-polarised): 9 s (bands at 23 k-points) and 18 s (bands at 70 k-points) on 16 vCPUs (AMD EPYC).", "PBEsol+U DFPT permittivity and Born charges with their ground state (14 atoms, 36 k-points, further k-points of its own for the field's response, spin-polarised): 35 s on 16 vCPUs (AMD EPYC).", "phonopy, phonon spectrum and thermal properties from given force constants (7 atoms): 2 s on 4 vCPUs (AMD EPYC).", "phonopy, phonon density of states from given force constants (7 atoms): 2 s on 4 vCPUs (AMD EPYC).", "phonopy, phonon dispersion from given force constants (7 atoms): 2 s on 4 vCPUs (AMD EPYC).", "Together these used 3.6 vCPU-hours."]}}